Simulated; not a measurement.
{"material": "amorphous Er₀.₇Al₀.₃O₀.₉₁N₀.₃₉ on monolayer WSe₂", "family": "amorphous insulators on monolayer channels", "design": {"channel": "WSe2", "host": "Er", "guest": "Al", "share": 0.3, "nitrogen": 0.3}, "what": "one periodic stack of amorphous Er₀.₇Al₀.₃O₀.₉₁N₀.₃₉ and monolayer WSe₂, with two interfaces", "formula": "Al17Er40W12H8N23O55Se24", "method": "A stack is periodic, with one perfect trigonal prismatic sheet of 12 formula units between the two faces of a film of the insulator. The film was melted and quenched alone by the learned potential PET-MAD, with every mass set to 25 u, and four hydrogens on each face, which extra anions balance (two H₂O in an oxide). Restraints kept it within 21 Å, the anions apart, and each hydrogen on an anion near its face. That potential, with D3's dispersion, laid the sheet on the film and set the stack's height. Then r²SCAN+rVV10 relaxed its atoms for up to about eight steps at Γ, and r²SCAN at one other k-point lined up the sheet and the film's middle by the potentials at their atoms. The insulator's edges are medians over 6 cells of the glass alone, which PET-MAD quenched and r²SCAN relaxed. They are from PBE0 with 1/ε∞ of exact exchange, in one snapshot of PET-MAD's zero-point and 300 K vibrations. The sheet is cut from the 2H crystal, as r²SCAN+rVV10 relaxes that. Its edges are the free sheet's in HSE06, each moved as spin–orbit coupling moves r²SCAN's. The code is our DFT code, but for the crystal, the spin–orbit shifts and the glass's ε∞, which are VASP's.", "check_against_measurements": {"summary": "This method failed its check, against 20 barriers for holes by photoemission on MoS₂ and WS₂ of one or more layers. A change of insulator was 1.31 eV off (root mean square), where 0.5 was allowed and predicting no change gives 1.28. The values were 1.0 eV off, and the worst, one each of TiO₂ and ZnO, 2.5 eV. Three changes of channel on silica were 0.95 eV off, against 0.57. Six conduction edges by internal photoemission were from 0.4 eV too low to 1.4 eV too high. These figures are from before hydrogen was tethered to the anions in the melt. The channel's gap, which the barrier for electrons subtracts, is unchecked, as are the density, the permittivity and the bonds.", "properties": {}}, "known_limit": "Where our DFT code holds a lanthanide's 4f shell in the core, it uses pslibrary's PAW files with an added f projector. That projector was set by agreement with VASP, so a repeat in VASP isn't wholly independent.", "caveats": ["The barriers rest on the dipoles of the film's faces, which the potential and the assumed amount of hydrogen set, and the standard errors leave that out. The potential feels no long-range field, and nothing keeps a film unpolarised. So a stack's barriers are for the film's middle, between faces whose own can differ by 2 eV. An insulator that is grown on a sheet may meet it quite differently, and its screening of the sheet's gap isn't included.", "A stack has a gap if r²SCAN gives it over 0.3 eV at its one k-point. The others are averaged in, and the mean is unsound if they are the majority.", "The learned potential treated Er as Y. DFT has Er with its 4f shell in the core, so the edges leave out any 4f levels.", "By our own rule, a cell is partly crystallised if its cations' strongest Bragg peak is over half a perfect crystal's. Glassy ones have 0.15 to 0.4 of it, and some lie between.", "The hybrid's gaps of these glasses can miss those of real films by about 2 eV either way. Silica's is 9.9 eV against a measured 8.9 (Afanas'ev and Stesmans, 2000).", "The quick quench leaves defects in some films, such as molecules of water, or silicon with under four anions."], "this_stack": {"electron_barrier_ev": 2.084, "hole_barrier_ev": 0.196, "r2scan_gap_at_one_k_point_ev": 0.46}, "mean_of_all_stacks": {"electron_barrier_ev": 2.279, "hole_barrier_ev": 0.004, "percent_with_a_gap": 87.5}, "partly_crystallised": false, "strongest_bragg_peak_of_the_cations": 0.272, "closest_pair_across_without_hydrogen": {"atoms": "Se–O", "angstrom": 3.09}, "hydrogens_on_no_anion": 0, "oxygens_with_two_or_more_hydrogens": 0, "quench_ps": 15.0, "structure_from_learned_potential": {"lattice_angstrom": [[11.424, 0.0, 0.0], [-5.712, 9.894, 0.0], [0.0, 0.0, 26.294]], "sites_fractional": [["W", 0.1531, 0.6738, 0.0523], ["Se", 0.8186, 0.338, 0.9906], ["Se", 0.8196, 0.3383, 0.1165], ["W", 0.3205, 0.0062, 0.0517], ["Se", 0.985, 0.6715, 0.9895], ["Se", 0.9873, 0.6743, 0.116], ["W", 0.1526, 0.1728, 0.0522], ["Se", 0.8178, 0.8408, 0.9912], ["Se", 0.821, 0.8409, 0.1164], ["W", 0.3191, 0.5069, 0.0539], ["Se", 0.9852, 0.1723, 0.9888], ["Se", 0.9856, 0.1723, 0.1141], ["W", 0.4855, 0.8397, 0.0528], ["Se", 0.1538, 0.5062, 0.9895], ["Se", 0.1503, 0.5063, 0.1157], ["W", 0.4859, 0.3389, 0.0541], ["Se", 0.1528, 0.0063, 0.9885], ["Se", 0.1536, 0.0061, 0.1141], ["W", 0.6522, 0.6732, 0.0542], ["Se", 0.3203, 0.3416, 0.9914], ["Se", 0.3177, 0.3382, 0.1167], ["W", 0.8175, 0.0066, 0.053], ["Se", 0.4861, 0.672, 0.9904], ["Se", 0.4859, 0.6742, 0.117], ["W", 0.6517, 0.1714, 0.0533], ["Se", 0.3199, 0.8394, 0.988], ["Se", 0.3188, 0.8401, 0.1156], ["W", 0.8199, 0.5061, 0.0538], ["Se", 0.4876, 0.1749, 0.9894], ["Se", 0.4846, 0.1707, 0.1164], ["W", 0.9862, 0.8394, 0.0524], ["Se", 0.652, 0.5064, 0.9914], ["Se", 0.6535, 0.5061, 0.1175], ["W", 0.986, 0.3394, 0.0525], ["Se", 0.6521, 0.0058, 0.9892], ["Se", 0.6516, 0.0053, 0.1167], ["N", 0.1536, 0.4088, 0.3232], ["N", 0.4562, 0.1265, 0.7859], ["O", 0.8273, 0.7313, 0.8889], ["O", 0.7036, 0.1932, 0.8325], ["O", 0.7833, 0.4523, 0.8839], ["O", 0.7735, 0.3284, 0.4951], ["O", 0.5122, 0.4542, 0.4647], ["Er", 0.0219, 0.093, 0.5097], ["Al", 0.3959, 0.7615, 0.4425], ["O", 0.0237, 0.8283, 0.3847], ["Er", 0.7206, 0.2207, 0.3221], ["N", 0.6808, 0.7192, 0.6891], ["Er", 0.9575, 0.4792, 0.7203], ["Er", 0.1573, 0.4618, 0.4796], ["Al", 0.8805, 0.7751, 0.5094], ["Er", 0.6362, 0.3677, 0.6332], ["O", 0.5741, 0.005, 0.3296], ["O", 0.7089, 0.0696, 0.4598], ["O", 0.1539, 0.0021, 0.2352], ["O", 0.3888, 0.5789, 0.7377], ["Er", 0.0575, 0.2219, 0.3792], ["N", 0.3626, 0.7827, 0.7915], ["Al", 0.0532, 0.9374, 0.7679], ["O", 0.5435, 0.3983, 0.7025], ["O", 0.7133, 0.9104, 0.8097], ["O", 0.316, 0.2691, 0.2749], ["Er", 0.6068, 0.6333, 0.3851], ["Er", 0.4192, 0.2126, 0.336], ["Er", 0.9211, 0.6403, 0.84], ["N", 0.7686, 0.9148, 0.2519], ["O", 0.4004, 0.1498, 0.6396], ["N", 0.8852, 0.7885, 0.7801], ["Er", 0.8111, 0.1777, 0.6497], ["Er", 0.8278, 0.7886, 0.6199], ["O", 0.396, 0.0756, 0.5279], ["Er", 0.5179, 0.7111, 0.7975], ["N", 0.0245, 0.193, 0.2369], ["N", 0.3597, 0.2818, 0.8703], ["O", 0.8516, 0.9026, 0.5416], ["Er", 0.0588, 0.4076, 0.2527], ["Er", 0.5382, 0.5854, 0.5346], ["O", 0.5954, 0.6073, 0.2937], ["O", 0.1272, 0.6855, 0.8442], ["N", 0.1964, 0.1598, 0.5651], ["N", 0.7717, 0.8304, 0.3541], ["O", 0.8612, 0.1333, 0.3345], ["Er", 0.1691, 0.4053, 0.6086], ["Al", 0.8668, 0.3149, 0.5454], ["Er", 0.8036, 0.9234, 0.7326], ["O", 0.0639, 0.9028, 0.5], ["Er", 0.9766, 0.5976, 0.5966], ["O", 0.3224, 0.5323, 0.5404], ["Er", 0.4626, 0.5323, 0.6695], ["Er", 0.7247, 0.4728, 0.4466], ["O", 0.4164, 0.4158, 0.3654], ["O", 0.2661, 0.2804, 0.7834], ["N", 0.2623, 0.3138, 0.6674], ["N", 0.6787, 0.2629, 0.4001], ["Er", 0.6013, 0.3141, 0.8333], ["Er", 0.6884, 0.9567, 0.5351], ["N", 0.231, 0.6197, 0.4259], ["N", 0.9814, 0.3358, 0.425], ["Er", 0.0769, 0.5286, 0.3653], ["Al", 0.4813, 0.0392, 0.642], ["Al", 0.3686, 0.3426, 0.4243], ["Er", 0.3672, 0.7443, 0.5718], ["Er", 0.8908, 0.9267, 0.8535], ["Er", 0.0761, 0.8492, 0.3039], ["Er", 0.3333, 0.7263, 0.7082], ["O", 0.7269, 0.5292, 0.3705], ["N", 0.8292, 0.6434, 0.5596], ["Al", 0.1528, 0.1471, 0.2596], ["Al", 0.385, 0.4188, 0.8253], ["O", 0.1906, 0.9367, 0.7365], ["Er", 0.2081, 0.9561, 0.4257], ["Er", 0.3707, 0.201, 0.7267], ["Er", 0.7242, 0.5833, 0.7385], ["O", 0.0329, 0.4529, 0.5512], ["O", 0.8966, 0.4258, 0.2937], ["O", 0.9566, 0.0221, 0.4293], ["Er", 0.3784, 0.2521, 0.5163], ["O", 0.8818, 0.1678, 0.5512], ["O", 0.8123, 0.4736, 0.7828], ["O", 0.8696, 0.7196, 0.2723], ["N", 0.3751, 0.909, 0.4268], ["Er", 0.5204, 0.1038, 0.4565], ["O", 0.2772, 0.5412, 0.2297], ["Er", 0.6086, 0.0631, 0.7645], ["Al", 0.1871, 0.1681, 0.8408], ["N", 0.1186, 0.9854, 0.8338], ["Al", 0.3216, 0.2484, 0.6173], ["Al", 0.2206, 0.6112, 0.8185], ["Er", 0.3646, 0.4722, 0.2916], ["N", 0.5604, 0.9596, 0.6029], ["O", 0.0268, 0.0562, 0.7341], ["Er", 0.1995, 0.9465, 0.5667], ["O", 0.1599, 0.7128, 0.3143], ["Er", 0.6943, 0.9606, 0.3823], ["N", 0.3343, 0.5463, 0.8464], ["O", 0.0841, 0.456, 0.7853], ["O", 0.0237, 0.1643, 0.8487], ["O", 0.0486, 0.8406, 0.6345], ["Al", 0.9033, 0.0567, 0.2843], ["O", 0.8447, 0.1691, 0.7464], ["Al", 0.6215, 0.8611, 0.6463], ["O", 0.4946, 0.7886, 0.4999], ["O", 0.7855, 0.3255, 0.5997], ["Er", 0.9104, 0.2638, 0.8232], ["O", 0.594, 0.2928, 0.2888], ["O", 0.616, 0.1586, 0.6829], ["N", 0.7763, 0.7105, 0.4524], ["Er", 0.7469, 0.5072, 0.2922], ["Al", 0.8888, 0.8493, 0.4052], ["Al", 0.1583, 0.84, 0.6807], ["O", 0.284, 0.9944, 0.3387], ["O", 0.5987, 0.7448, 0.5933], ["O", 0.053, 0.0632, 0.3143], ["O", 0.5674, 0.8832, 0.7091], ["Al", 0.7479, 0.771, 0.2875], ["O", 0.557, 0.5057, 0.805], ["O", 0.3232, 0.6084, 0.6381], ["Er", 0.1091, 0.2783, 0.7273], ["N", 0.013, 0.3564, 0.6683], ["O", 0.18, 0.7459, 0.565], ["O", 0.8277, 0.5346, 0.6703], ["O", 0.3245, 0.8929, 0.6573], ["O", 0.1148, 0.6742, 0.6966], ["Al", 0.8049, 0.2509, 0.4401], ["Er", 0.2832, 0.9229, 0.8164], ["N", 0.3702, 0.1835, 0.4279], ["O", 0.8024, 0.977, 0.6476], ["N", 0.4811, 0.3993, 0.5858], ["Er", 0.3673, 0.8545, 0.3443], ["O", 0.2144, 0.3015, 0.4552], ["O", 0.5036, 0.7621, 0.3914], ["H", 0.1803, 0.9964, 0.2009], ["H", 0.3169, 0.5877, 0.1983], ["H", 0.7657, 0.9169, 0.2135], ["H", 0.9922, 0.1639, 0.2006], ["H", 0.3408, 0.5524, 0.8852], ["H", 0.37, 0.2977, 0.9084], ["H", 0.7727, 0.6763, 0.9167], ["H", 0.7865, 0.4413, 0.9201]]}, "structure_after_r2scan": {"lattice_angstrom": [[11.424, 0.0, 0.0], [-5.712, 9.894, 0.0], [0.0, 0.0, 26.294]], "sites_fractional": [["W", 0.1058, 0.6853, 0.0561], ["Se", 0.7722, 0.3512, 0.9931], ["Se", 0.7726, 0.3526, 0.1194], ["W", 0.2719, 0.0194, 0.0551], ["Se", 0.9408, 0.6846, 0.9922], ["Se", 0.9392, 0.6869, 0.1195], ["W", 0.1059, 0.1856, 0.0546], ["Se", 0.7722, 0.8532, 0.9916], ["Se", 0.773, 0.8524, 0.1179], ["W", 0.272, 0.5186, 0.0558], ["Se", 0.9387, 0.1864, 0.9914], ["Se", 0.9384, 0.1851, 0.1178], ["W", 0.4395, 0.853, 0.0556], ["Se", 0.1061, 0.5196, 0.9921], ["Se", 0.1056, 0.5185, 0.1198], ["W", 0.4392, 0.3524, 0.0552], ["Se", 0.1058, 0.019, 0.9907], ["Se", 0.1045, 0.0192, 0.1181], ["W", 0.6057, 0.6853, 0.0551], ["Se", 0.2726, 0.3535, 0.9917], ["Se", 0.272, 0.3508, 0.1189], ["W", 0.771, 0.0191, 0.0549], ["Se", 0.4384, 0.6855, 0.992], ["Se", 0.4401, 0.6861, 0.1188], ["W", 0.605, 0.1845, 0.056], ["Se", 0.272, 0.8518, 0.9921], ["Se", 0.2729, 0.8536, 0.1191], ["W", 0.7728, 0.5198, 0.0559], ["Se", 0.4398, 0.1855, 0.9919], ["Se", 0.4382, 0.1857, 0.1191], ["W", 0.9398, 0.8523, 0.0546], ["Se", 0.6063, 0.5192, 0.9917], ["Se", 0.6054, 0.5193, 0.1191], ["W", 0.94, 0.3532, 0.0556], ["Se", 0.6046, 0.019, 0.9916], ["Se", 0.606, 0.0186, 0.1195], ["N", 0.1683, 0.3982, 0.3283], ["N", 0.4692, 0.1274, 0.782], ["O", 0.8619, 0.7609, 0.8902], ["O", 0.726, 0.2079, 0.8245], ["O", 0.7674, 0.475, 0.8799], ["O", 0.7741, 0.3193, 0.4935], ["O", 0.5217, 0.4445, 0.4712], ["Er", 0.0458, 0.0908, 0.5094], ["Al", 0.4035, 0.749, 0.4427], ["O", 0.035, 0.8246, 0.3861], ["Er", 0.7284, 0.2043, 0.3213], ["N", 0.6848, 0.7175, 0.6855], ["Er", 0.9719, 0.4883, 0.7179], ["Er", 0.1566, 0.4476, 0.4807], ["Al", 0.8971, 0.7749, 0.5085], ["Er", 0.6453, 0.3617, 0.6364], ["O", 0.5833, 0.9885, 0.3252], ["O", 0.716, 0.0583, 0.4596], ["O", 0.1667, 0.9915, 0.2378], ["O", 0.3903, 0.578, 0.7331], ["Er", 0.0605, 0.2136, 0.3829], ["N", 0.3705, 0.7869, 0.7851], ["Al", 0.0663, 0.9412, 0.7626], ["O", 0.5535, 0.3967, 0.7049], ["O", 0.7247, 0.9122, 0.8044], ["O", 0.3338, 0.2566, 0.2838], ["Er", 0.6197, 0.6276, 0.388], ["Er", 0.4522, 0.2141, 0.3468], ["Er", 0.9289, 0.6506, 0.835], ["N", 0.7883, 0.8994, 0.2521], ["O", 0.4195, 0.1586, 0.6401], ["N", 0.8975, 0.7922, 0.7753], ["Er", 0.8221, 0.1744, 0.6495], ["Er", 0.8351, 0.7786, 0.6156], ["O", 0.4186, 0.0528, 0.5352], ["Er", 0.527, 0.7148, 0.7895], ["N", 0.0438, 0.1815, 0.2409], ["N", 0.3663, 0.2934, 0.8672], ["O", 0.8764, 0.9037, 0.5425], ["Er", 0.0734, 0.3901, 0.2597], ["Er", 0.5297, 0.5747, 0.5362], ["O", 0.6085, 0.5924, 0.3], ["O", 0.1282, 0.6845, 0.8359], ["N", 0.2266, 0.1528, 0.5601], ["N", 0.7801, 0.8246, 0.3558], ["O", 0.8693, 0.1207, 0.3351], ["Er", 0.1807, 0.422, 0.609], ["Al", 0.8687, 0.3042, 0.5443], ["Er", 0.8148, 0.9257, 0.7281], ["O", 0.0811, 0.8993, 0.4985], ["Er", 0.9861, 0.5914, 0.5948], ["O", 0.3226, 0.5276, 0.54], ["Er", 0.4713, 0.5276, 0.6691], ["Er", 0.738, 0.4852, 0.4581], ["O", 0.4319, 0.4038, 0.3725], ["O", 0.2799, 0.2846, 0.7785], ["N", 0.2673, 0.3174, 0.6626], ["N", 0.665, 0.2274, 0.3968], ["Er", 0.6291, 0.3262, 0.8216], ["Er", 0.7068, 0.9487, 0.5351], ["N", 0.2379, 0.6063, 0.4291], ["N", 0.9823, 0.3323, 0.423], ["Er", 0.0922, 0.5215, 0.3674], ["Al", 0.4947, 0.0391, 0.6365], ["Al", 0.3734, 0.3305, 0.4318], ["Er", 0.3812, 0.7516, 0.5689], ["Er", 0.9065, 0.9336, 0.8444], ["Er", 0.0898, 0.8428, 0.3078], ["Er", 0.349, 0.7324, 0.7028], ["O", 0.733, 0.5137, 0.3803], ["N", 0.8467, 0.6368, 0.5548], ["Al", 0.1711, 0.1367, 0.2668], ["Al", 0.3973, 0.428, 0.8206], ["O", 0.204, 0.9416, 0.7311], ["Er", 0.2191, 0.9505, 0.4264], ["Er", 0.3813, 0.199, 0.7244], ["Er", 0.7351, 0.591, 0.7346], ["O", 0.0336, 0.4453, 0.5508], ["O", 0.9119, 0.4135, 0.2993], ["O", 0.9736, 0.0197, 0.4311], ["Er", 0.422, 0.2379, 0.5226], ["O", 0.8933, 0.1617, 0.5481], ["O", 0.8216, 0.4826, 0.7798], ["O", 0.8845, 0.7054, 0.2798], ["N", 0.3808, 0.8962, 0.427], ["Er", 0.5289, 0.081, 0.4591], ["O", 0.2856, 0.5102, 0.2332], ["Er", 0.6183, 0.06, 0.7598], ["Al", 0.2005, 0.173, 0.8365], ["N", 0.1333, 0.9905, 0.8278], ["Al", 0.3328, 0.2511, 0.6151], ["Al", 0.2288, 0.6149, 0.8121], ["Er", 0.3779, 0.4553, 0.2992], ["N", 0.5734, 0.9512, 0.6016], ["O", 0.0361, 0.0613, 0.7322], ["Er", 0.2082, 0.9356, 0.5651], ["O", 0.1733, 0.7094, 0.3183], ["Er", 0.6963, 0.9499, 0.3816], ["N", 0.3445, 0.555, 0.8404], ["O", 0.0892, 0.4517, 0.7809], ["O", 0.0339, 0.1638, 0.8449], ["O", 0.0569, 0.8377, 0.631], ["Al", 0.9161, 0.0418, 0.2873], ["O", 0.8492, 0.1572, 0.7395], ["Al", 0.6346, 0.8538, 0.644], ["O", 0.5056, 0.7833, 0.4997], ["O", 0.7836, 0.3102, 0.5986], ["Er", 0.9248, 0.2562, 0.8126], ["O", 0.6122, 0.2907, 0.2919], ["O", 0.6272, 0.1526, 0.6807], ["N", 0.788, 0.7106, 0.4531], ["Er", 0.7677, 0.4972, 0.3037], ["Al", 0.9012, 0.8487, 0.4058], ["Al", 0.1701, 0.8406, 0.6764], ["O", 0.3016, 0.9962, 0.3423], ["O", 0.6257, 0.7478, 0.5878], ["O", 0.0631, 0.0492, 0.3186], ["O", 0.5789, 0.8791, 0.7075], ["Al", 0.7603, 0.7564, 0.2907], ["O", 0.5693, 0.5266, 0.7992], ["O", 0.3492, 0.6182, 0.6344], ["Er", 0.1247, 0.2829, 0.7229], ["N", 0.0211, 0.3634, 0.6672], ["O", 0.1871, 0.7351, 0.5653], ["O", 0.8368, 0.5353, 0.6684], ["O", 0.3344, 0.8953, 0.651], ["O", 0.13, 0.6763, 0.693], ["Al", 0.8043, 0.2429, 0.4378], ["Er", 0.2946, 0.928, 0.808], ["N", 0.3797, 0.173, 0.4379], ["O", 0.8153, 0.9751, 0.6453], ["N", 0.4981, 0.4032, 0.5889], ["Er", 0.3785, 0.8539, 0.3453], ["O", 0.2108, 0.2946, 0.4525], ["O", 0.5116, 0.7513, 0.3917], ["H", 0.2389, 0.0063, 0.2151], ["H", 0.3307, 0.5654, 0.2042], ["H", 0.8005, 0.9025, 0.2139], ["H", 0.0168, 0.155, 0.2041], ["H", 0.3464, 0.5575, 0.8792], ["H", 0.3812, 0.307, 0.9053], ["H", 0.7772, 0.6887, 0.9025], ["H", 0.7649, 0.4663, 0.9162]]}, "definitions": "The barrier for holes is the channel's valence edge less the insulator's, and that for electrons is the insulator's conduction edge less the channel's. By our own rule, the glass's valence edge passes over one filled level for every 20 anions, which in oxides usually puts it 0.2 to 0.7 eV under the highest, and with nitrogen can put it further. Its conduction edge passes over up to as many empty levels that are spread over fewer than ten atoms.", "run_times": ["r²SCAN and HSE06 on the channel in our DFT code, 2 runs (3 to 12 atoms): 24 to 45 s each on 16 vCPUs (AMD EPYC, Intel Xeon).", "melt, quench and vibrations of the glass with PET-MAD, 6 runs (106 atoms): 1,478 to 2,058 s each on 4 vCPUs (AMD EPYC).", "r²SCAN relaxation of the glass in our DFT code, 6 runs (106 atoms): 102 to 420 s each on 16 vCPUs (AMD EPYC).", "levels of the glass in our DFT code, once with HSE06 and twice with dielectric-dependent PBE0, 6 runs (106 atoms): 199 to 638 s each on 16 vCPUs (AMD EPYC, Intel Xeon).", "melt and quench of the film with PET-MAD, 16 runs (143 atoms): 1,095 to 1,635 s each on 4 vCPUs (AMD EPYC, Intel Xeon).", "relaxation of the sheet on the film with PET-MAD and D3, 16 runs (179 atoms): 256 to 771 s each on 4 vCPUs (AMD EPYC, Intel Xeon).", "r²SCAN+rVV10 relaxation of the stack in our DFT code, 16 runs (179 atoms): 114 to 290 s each on 16 vCPUs (AMD EPYC, Intel Xeon)."]}